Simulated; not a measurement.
{"formula": "ZnSc2O4", "space_group": "Fd-3m", "property": "band gap under pressure", "method": {"name": "r²SCAN, from cells of slightly less and more volume with the shape and atoms relaxed, at 0 K", "program": "dft", "known_error": "In our tests of r²SCAN on nine mostly stiff crystals without moments, the gap's dE/d ln V was on average 1.0 eV from the measured one and its dE/dP 7 meV per GPa, though a soft crystal's error per GPa can be many times that."}, "notes": ["The remaining notes are on the crystal's structure and ground state.", "The gap in r²SCAN is typically 20 to 30% too narrow, by our tests."], "values": {"gap_slope_with_pressure_meV_per_GPa": 12.2, "gap_slope_with_log_volume_eV": -2.01, "least_direct_gap_slope_with_log_volume_eV": -2.01, "hydrostatic_bulk_modulus_GPa": 165}, "structure": {"origin_choice": 2, "cell": {"a": 8.727}, "sites": [["Zn", "8a", 0.125, 0.125, 0.125], ["Sc", "16d", 0.5, 0.5, 0.5], ["O", "32e", 0.2587, 0.2587, 0.2587]], "relaxed_in": "r²SCAN", "starting_structure": "a calculated one from the Open Quantum Materials Database"}, "ground_state": {"method": "r²SCAN", "program": "dft", "energy_above_hull_meV_per_atom": 41, "band_gap_eV": 3.66, "magnetic_order": "none"}, "notes_on_the_results": {"notes": ["With 2% less and more volume (steps of 0.02 in ln V), and the shape and atoms relaxed, the pressure changes by +3.45 and −3.16 GPa, which is a bulk modulus of 165 GPa.", "The r²SCAN gap changes by +36 meV when squeezed and by −44 meV when stretched, so dE/d ln V is −2.01 eV and dE/dP is 12.2 meV per GPa.", "The gap stays direct, so the least direct gap has nearly the same slope."]}, "run_times": {"this_property": ["r²SCAN relaxation in a fixed cell, 3 runs (14 atoms, 6×6×6 k-mesh): from 10 s (1 step) to 14 s (3 steps) on 4 vCPUs (AMD EPYC), summing to 38 s.", "r²SCAN single point with band energies, 3 runs (14 atoms, 4×4×4 k-mesh, bands at 22 k-points): 6 s each on 4 vCPUs (AMD EPYC), summing to 18 s.", "Together these used 3.7 vCPU-minutes."]}}